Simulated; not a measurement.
{"formula": "KY(TeO3)2", "space_group": "Pnma", "property": "relaxed structure and ground state", "method": {"name": "revPBE+D3", "program": "dft", "in_general": "The crystal is relaxed with density functional theory in a plane-wave PAW code, using revPBE+D3, with spin. That is revPBE, a GGA functional, with the D3(BJ) correction for dispersion forces. DFT starts from a learned potential's guess (PET-MAD or PET-OMat) where that lies near the starting structure, and from the starting structure too where the guess goes far. A few collinear magnetic orders are tried wherever a moment survives, and the relaxation keeps the starting symmetry unless such an order lowers it. All this is at 0 K, for perfectly ordered crystals, without zero-point energy, spin–orbit coupling or a Hubbard U."}, "values": {"volume_Å3_per_atom": 17.33, "density_g_per_cm3": 4.59, "formation_energy_eV_per_atom": -1.869, "band_gap_eV": 2.97, "least_direct_gap_eV": 2.97, "magnetic_order": "none"}, "structure": {"cell": {"a": 13.461, "b": 6.073, "c": 8.479}, "sites": [["K", "4c", 0.1352, 0.25, 0.0104], ["Y", "4c", 0.4131, 0.25, 0.7822], ["Te", "4c", 0.1926, 0.25, 0.5028], ["Te", "4c", 0.4154, 0.25, 0.2205], ["O", "4c", 0.3311, 0.25, 0.5478], ["O", "4c", 0.4826, 0.25, 0.0236], ["O", "8d", 0.0164, 0.511, 0.8115], ["O", "8d", 0.1979, 0.0111, 0.3606]], "relaxed_in": "revPBE+D3", "starting_structure": "a measured one from the Crystallography Open Database", "before_relaxation": {"space_group": "Pnma", "cell": {"a": 13.563, "b": 5.991, "c": 8.56}, "sites": [["K", "4c", 0.1296, 0.25, 0.0043], ["Y", "4c", 0.409, 0.25, 0.7878], ["Te", "4c", 0.197, 0.25, 0.5042], ["Te", "4c", 0.4202, 0.25, 0.2213], ["O", "4c", 0.3311, 0.25, 0.5528], ["O", "4c", 0.4783, 0.25, 0.0248], ["O", "8d", 0.0104, 0.5127, 0.8066], ["O", "8d", 0.2007, 0.0116, 0.3676]]}}, "measured": ["Measured at 298 K: a = 13.563 Å, b = 5.991 Å and c = 8.560 Å (Kim et al., Inorganic Chemistry, 2014; COD 4341954). The relaxed volume is 0.3% smaller. In the measured cell, the relaxed fractional coordinates put every atom within 0.10 Å of its measured place."], "notes_on_the_results": {"notes": ["Relaxed KY(TeO₃)₂: space group Pnma, 40 atoms in the primitive cell, 17.33 Å³ per atom, 4.59 g/cm³", "Neighbours: K has 10 O at 2.81 to 3.41 Å. Y has 6 O (3 at 2.25, 1 at 2.27 and 2 at 2.28 Å) [YO₆ octahedron, angles 86 to 94°]. Te1 and Te2 have 3 O at 1.88 to 1.90 Å [TeO₃ trigonal pyramid]. O1 and O3 have 1 Te at 1.88 to 1.90 Å, 1 Y at 2.25 to 2.27 Å and 2 K at 2.81 to 3.09 Å. O2 has 1 Te at 1.90 Å and 1 Y at 2.25 Å. O4 has 1 Te at 1.89 Å, 1 Y at 2.28 Å and 2 K at 3.03 and 3.41 Å. The shortest K–Te distance is 3.74 Å and K–Y 3.87 Å.", "Formation energy: −1.869 eV per atom, from bcc K (space group Im-3m), hcp Y (space group P6_3/mmc), trigonal Te (space group P3_121) and O₂ molecules.", "Magnetism: no moments survive from a start with parallel spins.", "Band gap (revPBE+D3): 2.97 eV, direct, at Γ."]}, "run_times": {"this_calculation": ["The learned potential PET-MAD, first guess at the structure, which DFT may not use (40 atoms): 13 s on 4 vCPUs (AMD EPYC).", "revPBE+D3 single point (40 atoms, 18 k-points, spin-polarised): 42 s on 4 vCPUs (AMD EPYC).", "revPBE+D3 single point (40 atoms, 60 k-points): 11 s on 16 vCPUs (AMD EPYC).", "revPBE+D3 relaxation (40 atoms, 18 k-points, 7 steps): 12 s on 16 vCPUs (AMD EPYC).", "revPBE+D3 single point with band energies (40 atoms, 18 k-points, bands at 80 k-points): 26 s on 16 vCPUs (AMD EPYC).", "revPBE+D3 single point with band energies (40 atoms, 18 k-points, bands at 7 k-points): 39 s on 4 vCPUs (AMD EPYC).", "s-dftd3, D3 dispersion energies at several volumes (40 atoms): 1 s on 4 vCPUs (Intel Xeon).", "Together these used 19 vCPU-minutes."]}}